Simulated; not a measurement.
{"material": "Aea2 Si₂CN₄(100) on Im-3m Fe(110)", "what": "A dielectric film's permittivity, and the inverse capacitance of its ideal interface, calculated in r²SCAN+rVV10", "check_against_measurements": "The interface capacitance from this method failed its check against measurements, so it is only an ideal, abrupt interface's and shouldn't be taken for a real device's. On six measured capacitors it did worse than guessing, being about 60 m²/F too low for two of amorphous Al₂O₃, for which sapphire stood in, and from 7 too low to 9 too high for the others. The permittivities were far better than guessing, but also missed the bars that were set beforehand: the static one through a few crystals with soft modes, and the electronic one narrowly.", "cell": {"method": "Both lattices are from r²SCAN+rVV10 in VASP, and the electrode is strained to fit the film. This is the pair's smallest fit, whose faces needn't be those that would grow. The learned potential PET-MAD, with D3's dispersion, relaxed 32 placings and chose the endings and how the two lie. The potential has no spin, so it held the electrode rigid, with stand-ins for any Fe or Co. r²SCAN+rVV10 in our DFT code then relaxed the stack to 0.01 eV/Å, within any symmetry that it nearly had, and with the electrode's last 3 Å held where that potential left it. In DFT the electrode started as a ferromagnet. It wasn't searched for unstable modes, and nothing tests whether the two would react.", "film": {"bulk_lattice_lengths_A": [5.447, 13.937, 4.835], "atoms": 63, "thickness_between_outer_atoms_A": 22.9, "plane_at_the_interface_before_relaxing": "1 Si and 1 N"}, "electrode": {"bulk_lattice_lengths_A": [2.855, 2.855, 2.855], "atoms": 30, "thickness_between_outer_atoms_A": 8.2, "plane_at_the_interface_before_relaxing": "6 Fe", "strain_in_the_plane": "−0.4% and −2.2%"}, "shortest_distance_across": "2.02 Å, from the electrode's Fe to the film's C"}, "definitions": "The permittivity is along the film's normal. For a film of thickness t, 1/C per area is t/(ε ε₀) plus this one interface's inverse capacitance, and a capacitor's other interface adds its own. t counts from where the film would begin if all its atoms had the density of its middle, and each Å by which that plane is moved into the film adds 11.29/ε m²/F. A negative value only means that the film acts thinner than t. The added oxide thickness is the same quantity in Å of SiO₂. The electrode's imperfect screening is included. A small part of that, the Fermi level's rise within its bands, was worked out from its levels outside the program. Here t counts from 0.84 Å above the electrode's highest atom. Our DFT code's own output counts t from the input's dielectric_boundary, midway between the two sides, and lacks that small part, so it prints another value.", "with_relaxed_ions": {"method": "r²SCAN+rVV10, on 6×4 k-points with 0.15 eV of Gaussian smearing. A charged sheet over the film draws in 3×10¹² electrons per cm², and the values come from a straight line through the potential's change in the film. The ions relax in its field, at 0 K, with the film free along its normal and in shear but clamped in its plane. Constant forces cancel those that the first relaxation left.", "program": "Our DFT code (PAW, 500 eV)", "known_error": "The permittivity was a median of 4% from measurements at room temperature, on 39 crystals, but four of the five measured above 30 came out 18 to 110% too high. The inverse capacitance failed its check, and in trials on about 40 stacks a thicker film, a tighter relaxation or an electrode's finer k-mesh moved it by up to 0.8 m²/F, but for one that then fell into another structure.", "moment_of_the_cell_bohr_magnetons": 79.7, "errors_from_the_lines_bend_and_any_leak_alone": {"permittivity": 0.02, "inverse_capacitance_m2_per_F": 0.08}, "static_permittivity": 5.12, "inverse_interface_capacitance_m2_per_F": -2.7, "added_oxide_thickness_A": -0.9}, "with_frozen_ions": {"method": "r²SCAN+rVV10, on 6×4 k-points with 0.15 eV of Gaussian smearing. A charged sheet over the film draws in 3×10¹² electrons per cm², and the values come from a straight line through the potential's change in the film. The ions are frozen.", "program": "Our DFT code (PAW, 500 eV)", "known_error": "The permittivity was 5% too high on average, against 36 measured crystals. This inverse capacitance wasn't compared with measurements. A k-mesh twice as fine moved it by up to 0.3 m²/F on ten electrodes. VASP repeated it within 0.5 on five of the six stacks that had a value in both codes.", "moment_of_the_cell_bohr_magnetons": 79.7, "errors_from_the_lines_bend_and_any_leak_alone": {"permittivity": 0.004, "inverse_capacitance_m2_per_F": 0.07}, "electronic_permittivity": 2.89, "inverse_interface_capacitance_m2_per_F": -4.0, "added_oxide_thickness_A": -1.4}, "bulk_crystal": {"method": "The dielectric response of the film's bulk crystal in r²SCAN+rVV10, along the film's normal, at 0 K and in a fixed cell", "program": "our DFT code", "known_error": "Against measurements, the electronic value was 5% too high on average (41 crystals). The static one was a median of 5% off (43), but up to 60% too high where a mode is soft, and over three times too high in rutile.", "pressure_at_this_lattice_GPa": -0.2, "static_permittivity": 5.17, "electronic_permittivity": 2.85}, "structure": {"about": "As relaxed above. The first 63 atoms are the film's.", "cell_in_the_plane_A": [[4.835, 0.0], [2.418, 6.968]], "symbols": "N Si N C N Si N N Si N C N Si N N Si N C N Si N N Si N C N Si N N Si N C N Si N N Si N C N Si N N Si N C N Si N N Si N C N Si N N Si N C N Si N Fe Fe Fe Fe Fe Fe Fe Fe Fe Fe Fe Fe Fe Fe Fe Fe Fe Fe Fe Fe Fe Fe Fe Fe Fe Fe Fe Fe Fe Fe", "positions_A": "4.05 1.21 38.61; 2.56 0.85 38.14; 1.86 -0.65 38.25; 4.49 5.12 38.19; 4.62 3.93 38.14; 4.77 2.31 37.59; 1.62 2.01 37.31; 4.05 2.26 35.98; 2.37 2.64 35.87; 2.10 4.31 35.72; 6.98 5.47 35.36; 4.56 -0.34 35.01; 4.79 1.33 34.73; 1.63 1.74 34.58; 4.05 1.77 33.23; 2.37 1.48 33.05; 2.06 -0.11 32.52; 2.10 -1.31 32.60; 4.49 4.46 32.69; 4.79 2.88 32.13; 1.64 2.58 31.94; 4.05 2.65 30.59; 2.38 3.06 30.45; 2.13 4.72 30.22; 4.57 -1.09 29.89; 4.55 0.07 29.55; 4.79 1.74 29.32; 1.63 2.14 29.19; 4.05 2.23 27.84; 2.37 1.92 27.65; 2.07 0.35 27.08; 2.10 -0.85 27.20; 4.49 4.92 27.32; 4.79 3.35 26.75; 1.64 3.04 26.55; 4.05 3.13 25.21; 2.38 3.53 25.07; 2.13 5.20 24.85; 4.58 -0.61 24.51; 4.55 0.55 24.17; 4.79 2.21 23.95; 1.63 2.62 23.80; 4.05 2.70 22.47; 2.37 2.39 22.26; 2.07 0.82 21.70; 2.10 -0.38 21.79; 4.48 5.38 21.88; 4.79 3.80 21.36; 1.63 3.50 21.15; 4.04 3.52 19.83; 2.37 3.94 19.65; 2.14 5.60 19.34; 6.97 6.76 19.00; 4.49 0.95 18.66; 4.77 2.62 18.55; 1.62 2.97 18.40; 4.01 3.28 17.15; 2.36 2.87 16.84; 2.31 1.39 15.90; 2.31 0.06 15.84; 4.67 6.07 16.70; 4.77 4.44 16.12; 1.58 3.96 15.74; 6.81 6.05 6.00; 0.37 0.24 8.05; 6.82 6.06 10.08; 0.34 0.24 12.13; 6.75 6.08 14.18; 3.59 1.40 6.00; 4.40 2.56 8.05; 3.58 1.40 10.08; 4.38 2.55 12.10; 3.54 1.44 14.19; 2.78 3.73 6.00; 3.59 4.89 8.05; 2.78 3.72 10.08; 3.60 4.89 12.10; 2.85 3.82 14.16; 4.40 6.05 6.00; 2.78 0.24 8.05; 4.40 6.05 10.08; 2.76 0.24 12.12; 4.33 6.04 14.13; 1.17 1.40 6.00; 1.98 2.56 8.05; 1.17 1.40 10.09; 1.97 2.56 12.14; 1.10 1.33 14.20; 5.20 3.73 6.00; 6.01 4.89 8.05; 5.20 3.72 10.08; 6.02 4.91 12.09; 5.23 3.70 14.01"}, "run_times": ["structure search with the learned potential PET-MAD and D3 (93 atoms): 274 s on 16 vCPUs (AMD EPYC).", "r²SCAN+rVV10 relaxation of the stack in our DFT code (93 atoms): 1,512 s on 16 vCPUs (AMD EPYC).", "r²SCAN+rVV10 gating of the stack with frozen ions in our DFT code (93 atoms): 590 s on 32 vCPUs (AMD EPYC).", "r²SCAN+rVV10 gating of the stack with relaxed ions in our DFT code (93 atoms): 1,437 s on 60 vCPUs (AMD EPYC).", "r²SCAN+rVV10 dielectric response of the bulk crystal in our DFT code (14 atoms): 118 s on 16 vCPUs (AMD EPYC)."]}